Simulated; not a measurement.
{"property": "how strain changes a hop's barrier", "host": "θ-Al2O3", "formula": "Al2O3", "defect": "an interstitial N", "symbol": "N_i", "method": "Plane-wave PAW DFT, in a supercell of 190 sites with one k-point away from Γ, Gaussian smearing of 0.01 eV and no symmetry, at 0 K and without vibrations, dispersion or spin–orbit coupling. The starts are the lowest form and the highest saddle of the lowest path for long-range travel that a search with elastic bands had found in r²SCAN, without strain and with an older build. r²SCAN relaxed the atoms to 0.005 eV/Å without strain, and to 0.01 at each strain of the series. The saddle, to twice those forces, came from a minimum-mode search that tested its curvature and order once but not its ends, and was mostly followed by relaxations across that mode and our own Newton steps along it. HSE06 and PBEsol each moved the atoms again, without strain. Each method has its own lattice and elastic constants, and its cutoff's middle is 570 eV in r²SCAN, 510 eV in HSE06 and 510 eV in PBEsol. Each relaxed cell was searched for lower electronic states. A strained one starts from the unstrained structure and magnetic order, so another form may come lower under strain. Dipoles come from the stress less the perfect supercell's, averaged over the defect's own symmetry. Charged formation energies have Kumagai and Oba's correction, with r²SCAN's static permittivity and its slope in the strain. Their dipoles take the band edge's own slope, in place of the program's estimated offset. A barrier is a plain difference of energies.", "known_error": "This kind missed its check against measurements. The main methods missed five measured migration volumes, all small, by 93% of their mean size on average. Only one was in a host with a gap, germanium, where r²SCAN has the right sign but over twice the size. No saddle's anisotropy was checked. A migration volume can depend on the supercell's size, mostly in oxides and Ge. In r²SCAN a larger supercell changed 13 of 77 migration volumes by over 10% and 0.5 Å³, with a median of 19% among those. Ten of them were among the 32 in oxides, and two among the five in Ge.", "definitions": "Strain and stress are positive in tension. The conventional cell's a lies along x and its b in the plane of x and y, and tensors are listed as xx, yy, zz, yz, xz and xy. The elastic dipole is minus the formation energy's slope in the strain, with the atoms' chemical potentials fixed. The relaxation volume is that energy's slope in the pressure, where 1 Å³ is 6.24 meV/GPa. It's the crystal's change of volume at a fixed number of sites. An atom's listed neighbours are only its nearest, and may leave out bonds that are over about a tenth longer. A charged defect's values depend on where its electrons go, and have the Fermi level tied to the valence band's top unless they name the conduction band. Where a strain splits either edge, dipoles and slopes take its mean. The barrier is the saddle's energy over the lowest form's, which needn't lie beside it, and leaves out the defect's formation. The migration dipole is the saddle's less the mean over the lowest form's orientations, and a positive migration volume means that pressure raises the barrier. Under biaxial strain the crystal is a film on the named plane with a free face, and under uniaxial stress a bar along the named direction with free sides, both by linear elasticity.", "notes": ["In its lowest form the added N has taken a site of O, and the lattice nearby has made room for the O that it ousted.", "Another form lay within 0.15 eV of the lowest, and could fall below it under strain.", "This charge needn't be the stable one at a given Fermi level.", "Without strain, one such path runs only along one line, or any equivalent one, and the search found none as low that spreads further.", "At a biaxial strain of -2% in r²SCAN, the saddle may have changed its form, as an atom moved 0.31 Å."], "host_crystal": {"space_group": "C2/m", "a_b_c_Å": {"r²SCAN": [11.809, 2.91, 5.621], "HSE06": [11.802, 2.908, 5.615], "PBEsol": [11.814, 2.919, 5.635]}, "β_in_r²SCAN_degrees": 104.1, "volume_per_atom_Å3": {"r²SCAN": 9.37, "HSE06": 9.35, "PBEsol": 9.42}, "bulk_modulus_GPa": {"r²SCAN": 203, "HSE06": 203, "PBEsol": 190}, "elastic_constants_in_r²SCAN_GPa": {"C11": 298, "C12": 123, "C13": 147, "C15": -30, "C22": 428, "C23": 71, "C25": 16, "C33": 444, "C35": 17, "C44": 83, "C46": 23, "C55": 113, "C66": 133}, "band_gap_eV": {"r²SCAN": 5.57, "HSE06": 6.6, "PBEsol": 4.55}, "gap_under_pressure_meV_per_GPa": {"r²SCAN": 44.9, "HSE06": 45.4, "PBEsol": 44.9}}, "lowest_form": {"charge": -3, "net_spin_μB": 0, "structure_in_r²SCAN": {"point_group_within_0.1_Å": "m", "in_words": "One N has 4 Al at 1.83 to 1.95 Å, and lies on a site of O, which in the perfect crystal has 4 neighbours at a mean 1.93 Å. One O has 3 Al at 1.79 to 1.85 Å, and lies 0.66 Å from a site of O, which in the perfect crystal has 3 neighbours at a mean 1.83 Å. One O lies between the sites, with 3 Al at 1.80 to 1.85 Å. The host's other largest moves are Al by 0.55 Å, O by 0.40 Å and O by 0.40 Å.", "nearest_atoms_Å": ["O 1.31 0.00 -1.09", "O -1.02 0.00 -0.83", "N -0.30 0.00 1.92", "Al 1.04 0.00 0.68", "Al -2.03 -1.35 -1.48", "Al -2.03 1.35 -1.48", "Al 1.04 -1.47 -2.17", "Al -1.82 0.00 0.84", "Al 1.05 1.48 -2.17", "Al -0.46 -1.41 3.25", "Al -0.46 1.41 3.25", "O -2.01 1.75 0.25", "O -2.01 -1.75 0.26"]}, "Bader_charges_and_volumes_in_r²SCAN": "N -2.44 e and 15.9 Å³; O -1.72 e and 12.0 Å³; O -1.71 e and 11.6 Å³; the perfect host's Al +2.59 e and 3.3 Å³; the perfect host's O -1.73 e and 13.4 Å³", "elastic_dipole_eV": {"r²SCAN": [15.4, 28.6, 21.2, 0.0, -7.3, 0.0], "HSE06": [14.9, 28.2, 21.2, 0.0, -7.6, 0.0], "PBEsol": [12.0, 26.5, 18.9, 0.0, -8.7, 0.0]}, "relaxation_volume_Å3": {"r²SCAN": 16.4, "HSE06": 16.1, "PBEsol": 14.8}, "relaxation_volume_with_the_Fermi_level_at_the_conduction_band_Å3": {"r²SCAN": -5.2, "HSE06": -5.8, "PBEsol": -6.7}}, "saddle": {"charge": -3, "net_spin_μB": 0, "structure_in_r²SCAN": {"point_group_within_0.1_Å": "1", "in_words": "One N lies between the sites, with 4 Al at 1.87 to 2.08 Å. One O lies between the sites, with 4 Al at 1.82 to 1.90 Å. One O has 3 Al at 1.80 to 1.85 Å and 1 Al at 2.02 Å, and lies 0.81 Å from a site of O, which in the perfect crystal has 3 neighbours at a mean 1.83 Å. A site of O, which in the perfect crystal has 3 neighbours at a mean 1.83 Å, is empty, with 2 Al at 1.56 to 1.57 Å and 1 Al at 2.06 Å from its middle. The host's other largest moves are Al by 0.45 Å, O by 0.39 Å, Al by 0.38 Å and O by 0.36 Å.", "nearest_atoms_Å": ["O -1.80 -0.68 0.53", "O 2.30 1.18 -0.91", "N 0.39 -0.02 -0.04", "Al -1.09 -0.48 -1.13", "Al -1.01 0.83 1.25", "Al 1.99 2.54 -2.05", "Al -1.37 -2.04 1.66", "Al 1.76 0.91 0.82", "Al 1.65 -0.44 -1.50", "Al -3.65 -0.51 0.94", "Al 4.27 0.99 -1.30", "O -3.22 -2.16 1.50", "O 3.84 2.63 -1.83"]}, "Bader_charges_and_volumes_in_r²SCAN": "N -2.41 e and 15.0 Å³; O -1.75 e and 10.9 Å³; O -1.75 e and 11.6 Å³", "elastic_dipole_eV": {"r²SCAN": [2.2, 30.0, 19.6, 1.0, -11.6, 5.7], "HSE06": [1.6, 29.6, 19.8, 0.9, -12.0, 5.7], "PBEsol": [4.0, 28.3, 16.5, 1.0, -10.3, 5.1]}, "relaxation_volume_Å3": {"r²SCAN": 11.8, "HSE06": 11.5, "PBEsol": 11.7}, "relaxation_volume_with_the_Fermi_level_at_the_conduction_band_Å3": {"r²SCAN": -9.8, "HSE06": -10.4, "PBEsol": -9.9}}, "hop": {"largest_moves_between_its_ends": "N by (0.4, -1.4, 0.4) Å", "barrier_eV": {"r²SCAN": 1.47, "HSE06": 1.45, "PBEsol": 1.26}, "migration_dipole_eV": {"r²SCAN": [-13.1, 1.6, -1.5, 1.0, -4.3, 5.7], "HSE06": [-13.2, 1.6, -1.3, 0.9, -4.4, 5.7], "PBEsol": [-7.8, 2.0, -2.3, 1.0, -1.7, 5.1]}, "migration_volume_Å3": {"r²SCAN": -4.4, "HSE06": -4.5, "PBEsol": -3.0}, "slopes_of_the_barrier": {"meV_per_%_of_biaxial_strain": {"(0 0 1)": {"r²SCAN": 116, "HSE06": 118, "PBEsol": 51}}, "meV_per_%_of_strain_under_uniaxial_stress": {"[1 0 0]": {"r²SCAN": 146, "HSE06": 147, "PBEsol": 82}}}, "classical_rates_with_an_assumed_prefactor_of_1e13_per_s": {"at_400_°C": {"log10_of_hops_per_s": {"r²SCAN": 2.0, "HSE06": 2.1, "PBEsol": 3.6}, "factor_at_1_GPa_of_pressure": {"r²SCAN": 1.6, "HSE06": 1.6, "PBEsol": 1.4}, "range_of_the_methods_in_decades": 1.6}}}, "agreement_of_the_methods": "Each of the defect's volumes and slopes has 3 methods. Of the 7 that aren't close to zero, they agree on every sign, and their range is a median 23% of the largest size.", "series_in_r²SCAN": {"hydrostatic_pressure": {"volume_change_%": [-1.5, 0.0, 1.5], "pressure_GPa": [3.14, 0.0, -2.97], "lowest_form": {"mean_distance_from_N_to_its_4_nearest_Al_Å": [1.884, 1.896, 1.907]}, "saddle": {"mean_distance_from_N_to_its_4_nearest_Al_Å": [1.937, 1.956, 1.978]}, "barrier_eV": [1.399, 1.474, 1.566]}, "biaxial_strain_on_(0 0 1)": {"strain_%": [-2.0, -1.0, 0.0, 1.0, 2.0], "stress_GPa": [-8.51, -4.3, 0.0, 4.27, 8.45], "volume_change_per_unit_strain": 1.5, "lowest_form": {"mean_distance_from_N_to_its_4_nearest_Al_Å": [1.872, 1.882, 1.896, 1.906, 1.915]}, "saddle": {"mean_distance_from_N_to_its_4_nearest_Al_Å": [1.936, 1.93, 1.956, 1.992, 2.011]}, "barrier_eV": [1.409, 1.409, 1.474, 1.622, 1.799]}, "uniaxial_stress_along_[1 0 0]": {"strain_%": [-1.0, 0.0, 1.0], "stress_GPa": [-2.09, 0.0, 2.14], "volume_change_per_unit_strain": 0.45, "lowest_form": {"mean_distance_from_N_to_its_4_nearest_Al_Å": [1.888, 1.896, 1.901]}, "saddle": {"mean_distance_from_N_to_its_4_nearest_Al_Å": [1.937, 1.956, 1.978]}, "barrier_eV": [1.36, 1.474, 1.642]}}, "run_times": ["r²SCAN relaxation and search for lower states of the perfect supercell, in the DFT code (190 atoms): 121 s on 8 vCPUs (AMD EPYC).", "r²SCAN relaxation and search for lower states, in the DFT code (191 atoms): 139 s on 8 vCPUs (AMD EPYC 9755).", "r²SCAN relaxations and searches for lower states under strain of the perfect supercell, in the DFT code, 3 runs (190 atoms): 175 to 450 s each on 8 vCPUs (AMD EPYC).", "r²SCAN relaxations and searches for lower states under strain, in the DFT code (191 atoms): 1,172 s on 8 vCPUs (AMD EPYC).", "r²SCAN saddle search and search for lower states, in the DFT code (191 atoms): 3,095 s on 8 vCPUs (AMD EPYC 9755).", "r²SCAN saddle searches and searches for lower states under strain, in the DFT code (191 atoms): 7,657 s on 8 vCPUs (Intel Xeon).", "HSE06 relaxation and search for lower states of the perfect supercell, in the DFT code (190 atoms): 25 s on one H200.", "HSE06 relaxation and search for lower states, in the DFT code (191 atoms): 25 s on one H100.", "HSE06 saddle search and search for lower states, in the DFT code (191 atoms): 25 s on one H100.", "PBEsol relaxation and search for lower states of the perfect supercell, in the DFT code (190 atoms): 55 s on 8 vCPUs (AMD EPYC).", "PBEsol relaxation and search for lower states, in the DFT code (191 atoms): 105 s on 8 vCPUs (AMD EPYC 9755).", "PBEsol saddle search and search for lower states, in the DFT code (191 atoms): 199 s on 8 vCPUs (AMD EPYC 9755)."]}